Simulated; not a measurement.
{"formula": "Co3InSnS2", "space_group": "R-3m", "property": "point defect", "of": {"defect": "S vacancy"}, "method": {"name": "DD-RSH-CAM supercell at one k-point, with the atoms held where r²SCAN left them after a search in PBEsol, and corrected for its size", "program": "VASP 6.6.1, with our DFT code for the band gap and the permittivities, and pydefect 0.10.1 for the correction", "known_error": "Seven anion vacancies' levels were 0.2 eV from measured ones on average."}, "notes": ["Charges from +2 to −2 were calculated, in a supercell of 56 atoms whose images lie 10.5 Å apart. There, at one mean-value k-point, away from Γ, VASP relaxed ten defect structures with PBEsol, and then, with r²SCAN, the best at each charge that the defect held. A relaxation stops, often at its first step in the second functional, once it is predicted to gain under 4 meV more in the first or 8 meV in the second, and that gain is counted. One that runs out of steps may have up to 50 meV left. The size correction (after Kumagai and Oba) uses a static permittivity of 51 to 52 by axis.", "The remaining notes are on the crystal's structure and ground state.", "r²SCAN puts the magnetic metals Cr, Fe and Co too low in energy beside many of their compounds, so this crystal's energy above the hull may be too high."], "caution": "Some of these results are doubtful; see the notes after them.", "structure": {"cell": {"a": 5.252, "c": 13.528}, "sites": [["Co", "9d", 0.5, 0, 0.5], ["In", "3a", 0, 0, 0], ["Sn", "3b", 0, 0, 0.5], ["S", "6c", 0, 0, 0.279]], "relaxed_in": "r²SCAN", "starting_structure": "a calculated one from the Materials Project"}, "values": {"host_band_gap_eV": 0.26, "stable_charges": [0], "transition_levels": []}, "ground_state": {"method": "r²SCAN", "program": "our DFT code", "energy_above_hull_meV_per_atom": 34, "magnetic_order": "none"}, "notes_on_the_results": {"notes": ["VASP then ran DD-RSH-CAM on two of the defect's structures and on the perfect cell, with the atoms held. Those are the states that were stable in r²SCAN or might become so, and the hybrid hasn't tested any other charge. The valence-band top is the perfect cell's highest level, moved by r²SCAN's step from its k-point to the true top, and the gap of 0.3 eV is DD-RSH-CAM's by our DFT code. These values leave out spin–orbit coupling, which hardly changes the ground state's gap. DD-RSH-CAM's share of exact exchange falls from 100% at short range to 3% at long range, which is the inverse of the crystal's electronic permittivity, and is half way between at 0.3 Å. Where a band edge is made of d levels whose shell isn't full, DD-RSH-CAM's gap can be far too wide: by 1 to 3 eV in the monoxides from MnO to NiO (Liu et al., 2020, J. Phys.: Condens. Matter 32, 015502). In our tests it is 0.7 eV too wide in TiO₂, whose shell is empty, and in LiCoO₂, whose cobalt has no moment, it is 6.5 eV where HSE06 gives 4.2.", "The defect is neutral at every Fermi level, with no level found in the gap. No positive state was found to be stable in the gap. No negative state was found to be stable in the gap.", "Counting from the valence-band top, the study from r²SCAN's energies, in HSE06's gap of 0.7 eV, has no level in the gap.", "At a charge of 0, its 3 nearest Co (at first 2.15 Å away) move by under 0.05 Å on average.", "At a charge of 0, DD-RSH-CAM leaves a force of 0.9 eV/Å, net of any in the perfect cell, on an atom, so that state might gain up to some tenths of an eV by relaxing.", "The remaining notes are on the crystal's structure and ground state.", "In r²SCAN, a gap as narrow as this crystal's is often half the real one, or less."]}, "run_times": {"this_property": ["Our DFT code, r²SCAN DFPT permittivity and Born charges with their ground state (7 atoms, 7×7×7 k-mesh, further k-points of its own for the field's response): 19 s on 16 vCPUs (AMD EPYC).", "Our DFT code, RPA@r²SCAN dielectric matrix at one q-point with its ground state (7 atoms, 4 k-points, 967 empty bands, 150 eV screening cutoff): 8 s on 16 vCPUs (AMD EPYC).", "Our DFT code, DD-RSH-CAM single point, 2 runs (7 atoms, 5×5×5 k-mesh): 32 to 34 s each on 16 vCPUs (AMD EPYC).", "Our DFT code, DD-RSH-CAM's screened stand-in single point with band energies, 2 runs (7 atoms, 5×5×5 k-mesh): 57 s (bands at 3 k-points) and 73 s (bands at 5 k-points) on 16 vCPUs (AMD EPYC).", "Our DFT code, r²SCAN single point (7 atoms, 108 k-points): 7 s on 4 vCPUs (AMD EPYC).", "Our DFT code, HSE06 single point with band energies, 2 runs (7 atoms, 5×5×5 k-mesh): 35 s (bands at 3 k-points) and 49 s (bands at 5 k-points) on 16 vCPUs (AMD EPYC).", "Our DFT code, HSE06 single point (7 atoms, 5×5×5 k-mesh): 21 s on 16 vCPUs (AMD EPYC).", "Our DFT code, r²SCAN single point with band energies (7 atoms, 6×6×6 k-mesh, bands at 4 k-points): 7 s on 4 vCPUs (AMD EPYC).", "Our DFT code, r²SCAN DFPT Γ-point phonons, permittivity and Born charges with their ground state (7 atoms, 7×7×7 k-mesh, further k-points of its own for the field's response): 45 s on 16 vCPUs (AMD EPYC).", "pydefect, finite-size charge corrections, 10 runs: 2 to 3 s each on 4 vCPUs (Intel Xeon), summing to 21 s.", "Its runs, timed or not, include those on the perfect crystal, and the semilocal search for the defect's structures."]}}